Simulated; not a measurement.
{"formula": "Ba3Bi2O8", "space_group": "R-3m", "property": "Seebeck coefficient against doping and temperature", "of": {"carriers": "electrons"}, "method": {"name": "Boltzmann equation at a constant relaxation time, on r²SCAN's bands with spin–orbit coupling", "program": "The DFT code and BoltzTraP2 26.3.1", "known_error": "In our only tests with gaps over 1 eV in r²SCAN, on three oxides and TiCoSb, whose gaps reach 2.2 eV, it fell short of all 14 measured coefficients, typically by a third."}, "notes": ["BoltzTraP2 interpolated the bands from 58 k-points that symmetry leaves distinct, and misses further points near the edges by about 3 meV.", "Each mass is that of one parabolic band with as many electrons and the same conductivity or Seebeck coefficient.", "The values without an axis are for grains of all orientations side by side.", "While one sign of carrier conducts, the coefficient depends on how the relaxation time changes with energy, and not on its length. The second set of values has scattering in proportion to the density of states, which in doped crystals missed measurements by more, nearly always falling short, and sometimes had the wrong sign.", "The highest power factor is sought among the dopings of 10¹⁷ to 10²¹ per cm³ that give the coefficient the carriers' own sign, and leave the Fermi level within 0.5 eV of the gap.", "Doping only moves the Fermi level in the static crystal's bands, which is crude at 10²¹ per cm³. Phonon drag and polarons are left out, and whether the crystal can be so doped or so heated isn't calculated.", "The remaining notes are on the crystal's structure and ground state.", "The gap in r²SCAN is typically 20 to 30% too narrow, by our tests."], "caution": "Some of these results are doubtful; see the notes after them.", "values": {"net_doping_per_cm3": [1e+18, 1e+19, 1e+20, 1e+21], "seebeck_coefficient_microvolt_per_K": {"300 K": [-372, -185, -57, null], "600 K": [-465, -271, -108, null], "900 K": [-523, -327, -151, null]}, "seebeck_coefficient_with_scattering_by_density_of_states_microvolt_per_K": {"300 K": [-319, -139, -27, null], "600 K": [-408, -216, -60, null], "900 K": [-460, -265, -90, null]}, "seebeck_coefficient_by_axis_microvolt_per_K": {"a": {"300 K": [-372, -185, -57, null], "600 K": [-465, -271, -107, null], "900 K": [-522, -326, -150, null]}, "c": {"300 K": [-372, -186, -57, null], "600 K": [-466, -272, -109, null], "900 K": [-524, -329, -153, null]}}, "conductivity_over_relaxation_time_1e18_per_ohm_m_s": {"300 K": [0.069, 0.68, 5.8, null], "600 K": [0.063, 0.63, 5.5, null], "900 K": [0.058, 0.57, 5.2, null]}, "conductivity_over_relaxation_time_by_axis_1e18_per_ohm_m_s": {"a": {"300 K": [0.062, 0.61, 5.2, null], "600 K": [0.057, 0.56, 5.0, null], "900 K": [0.052, 0.51, 4.6, null]}, "c": {"300 K": [0.083, 0.81, 7.0, null], "600 K": [0.076, 0.75, 6.7, null], "900 K": [0.07, 0.69, 6.3, null]}}, "fermi_level_above_the_conduction_band_bottom_eV": {"300 K": [-0.05, 0.03, 0.18, null], "600 K": [-0.15, -0.02, 0.16, null], "900 K": [-0.28, -0.1, 0.13, null]}, "conductivity_mass_in_electron_masses": {"300 K": [0.41, 0.42, 0.48, null], "600 K": [0.44, 0.45, 0.51, null], "900 K": [0.49, 0.49, 0.55, null]}, "seebeck_mass_in_electron_masses": {"300 K": [0.39, 0.39, 0.42, null], "600 K": [0.4, 0.4, 0.42, null], "900 K": [0.42, 0.42, 0.44, null]}, "highest_power_factor_over_relaxation_time_1e10_W_per_m_K2_s": {"300 K": 2.5, "600 K": 6.7, "900 K": 12}, "doping_at_that_power_factor_per_cm3": {"300 K": 2e+19, "600 K": 6e+19, "900 K": 1e+20}, "seebeck_coefficient_at_that_power_factor_microvolt_per_K": {"300 K": -137, "600 K": -140, "900 K": -137}, "gap_of_these_bands_eV": 1.92}, "structure": {"cell": {"a": 6.215, "c": 21.662}, "sites": [["Ba", "3a", 0, 0, 0], ["Ba", "6c", 0, 0, 0.199], ["Bi", "6c", 0, 0, 0.406], ["O", "6c", 0, 0, 0.3144], ["O", "18h", 0.1579, 0.8421, 0.1024]], "relaxed_in": "r²SCAN", "starting_structure": "a calculated one from the Open Quantum Materials Database"}, "ground_state": {"method": "r²SCAN", "program": "dft", "energy_above_hull_meV_per_atom": 99, "magnetic_order": "none"}, "notes_on_the_results": {"notes": ["The bands have a gap of 1.92 eV, against a gap of 1.90 eV without spin–orbit coupling.", "Within 0.3 eV of their bottom, the conduction bands have minima at Γ (one valley).", "A null Seebeck coefficient at one doping is where the Fermi level would lie over 0.5 eV beyond the gap, which wasn't calculated."]}, "run_times": {"this_property": ["r²SCAN+SOC single point with band energies, 3 runs (13 atoms, 50 k-points): from 9 s (bands at 12 k-points) to 14 s (bands at 38 k-points) on 16 vCPUs (AMD EPYC), summing to 34 s.", "BoltzTraP2, band interpolation and Boltzmann transport (13 atoms, 18 bands, 58 irreducible k-points): 6 s on 4 vCPUs (Intel Xeon).", "BoltzTraP2, band interpolation and search for valleys (13 atoms, 18 bands, 58 irreducible k-points): 2 s on 4 vCPUs (Intel Xeon).", "Together these used 9.6 vCPU-minutes."]}}